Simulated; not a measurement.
{"formula": "Ta2NbSi6", "space_group": "C222", "property": "electric field gradients and quadrupole couplings", "method": {"name": "r²SCAN", "program": "dft", "known_error": "In our tests on 74 crystals, 83 quadrupole couplings of various elements lay typically 10% from the measured ones, and within 25% four times in five, though small ones can be far off."}, "notes": ["The gradients are for atoms at rest. Vzz is the tensor's principal value of largest size. A coupling is the size of eQVzz/h, for the isotope's tabulated quadrupole moment Q (Stone, IAEA, INDC(NDS)-0833, 2021). A site's number counts its element's sites in the structure's order.", "Spin–orbit coupling is left out, which can move the gradients at and beside Ta. In our tests it moved some heavy elements' by next to nothing, and Bi's in Bi₂Se₃ by over half."], "caution": "Some of these results are doubtful; see the notes after them.", "values": {"sites": {"Ta": {"Vzz_1e21_V_per_m2": 6.77, "asymmetry": 0.84, "isotope": "181Ta", "quadrupole_coupling_size_MHz": 519, "highest_NQR_line_MHz": 103}, "Nb": {"Vzz_1e21_V_per_m2": -2.64, "asymmetry": 0.89, "Vzz_axis": "along a", "isotope": "93Nb", "quadrupole_coupling_size_MHz": 20.5, "highest_NQR_line_MHz": 3.18}, "Si1": {"Vzz_1e21_V_per_m2": -2.66, "asymmetry": 0.52}, "Si2": {"Vzz_1e21_V_per_m2": -2.61, "asymmetry": 0.51}}}, "structure": {"cell": {"a": 4.782, "b": 8.284, "c": 6.568}, "sites": [["Ta", "4k", 0.25, 0.25, 0.6655], ["Nb", "2a", 0, 0, 0], ["Si", "4g", 0, 0.3414, 0], ["Si", "8l", 0.238, 0.4212, 0.333]], "relaxed_in": "r²SCAN", "starting_structure": "a calculated one from the Alexandria database"}, "ground_state": {"method": "r²SCAN", "program": "dft", "energy_above_hull_meV_per_atom": 0, "magnetic_order": "none"}, "notes_on_the_results": {"notes": ["By Löwdin's projections, Nb's d orbitals hold 4.66 electrons, and dxy + dx²−y² − (dxz + dyz)/2 − dz² is −0.11, with z along the axis of Vzz. These counts move charge from anions to cations, so they compare only between sites with like neighbours, and to about 0.03 electron. A positive imbalance makes Vzz more positive, but uneven p orbitals, which aren't counted, often outweigh it.", "At Ta, Si1 and Si2, a coarser mesh of k-points may change the gradient by up to a quarter, or by 0.04 × 10²¹ V/m² where it is small.", "Where the asymmetry is near 1, Vzz's sign and axis say little."]}, "run_times": {"this_property": ["r²SCAN single point with electric field gradients, 2 runs (9 atoms): 12 s (1,512 k-points) and 24 s (3,024 k-points) on 16 vCPUs (AMD EPYC).", "r²SCAN single point (9 atoms, 756 k-points): 35 s on 4 vCPUs (AMD EPYC).", "Together these used 12 vCPU-minutes."]}}